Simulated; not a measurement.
{"formula": "NaRuO4", "space_group": "I4_1/a", "property": "refractive index and optical absorption", "method": {"name": "r²SCAN by independent particles, moved to HSE06's gap, without excitons, local fields, phonons or spin–orbit coupling", "program": "dft", "known_error": "We have no test on magnets, and in our tests on 54 other crystals with direct gaps over 1.2 eV, it missed the refractive index measured below the gap by 3% on average."}, "notes": ["The onsets share the error of HSE06's gap. In our one test on a magnet of a 4d or 5d metal HSE06's gap was about 2 eV wider than the measured one, and in 44 magnetic insulators of 3d metals it missed by 0.7 eV on average.", "Coordinates of k are in the reciprocal axes of the conventional cell.", "The remaining notes are on the crystal's structure and ground state.", "r²SCAN can choose the wrong magnetic order, or give one to a crystal that really has none."], "caution": "Some of these results are doubtful; see the notes after them.", "structure": {"origin_choice": 2, "cell": {"a": 5.221, "c": 11.826}, "sites": [["Na", "4a", 0, 0.25, 0.125], ["Ru", "4b", 0, 0.25, 0.625], ["O", "16f", 0.1442, 0.0099, 0.7027]], "relaxed_in": "r²SCAN", "starting_structure": "a calculated one from the Alexandria database"}, "values": {"refractive_index_at_long_wavelengths": 2.29, "electronic_permittivity": 5.24, "refractive_index_at_589_nm": 2.52, "refractive_index_at_589_nm_by_polarisation": {"across c": 2.31, "along c": 2.9}, "birefringence_at_long_wavelengths": 0.037, "birefringence_at_589_nm": 0.594, "abbe_number": null, "onset_of_direct_absorption_at_1_per_μm_eV": 1.8, "onset_above_band_gap_eV": 0.38, "onset_of_direct_absorption_at_10_per_μm_eV": 1.8, "direct_absorption_at_589_nm_per_μm": 0.97, "efficiency_of_an_ideal_solar_cell_0.5_μm_thick_by_direct_absorption_percent": 11.6}, "ground_state": {"method": "r²SCAN", "program": "dft", "energy_above_hull_meV_per_atom": 11, "magnetic_order": "antiferromagnetic"}, "notes_on_the_results": {"notes": ["Every transition is moved up by 1.33 eV, which makes the least direct gap 1.80 eV, as in HSE06. The band gap in HSE06 is 1.42 eV, and without phonons nothing is absorbed between the two.", "The transition across r²SCAN's least direct gap, at a point near k = (0.24, 0.18, 0.02), is weak: its Kane energy 2|p|²/m is 0.01 eV, as a mean over polarisations (0.02 across c and 0.00 along c). No transition at that point up to 3.0 eV higher has a mean Kane energy of 1 eV. But absorption is strong just above that gap, so the transition across the least direct gap doesn't describe the edge.", "Up to 9 eV, the mean ε₂, smoothed by 0.1 eV, has peaks of 4.1 at 2.5 eV, 7.7 at 4.4 eV and 6.1 at 8.6 eV.", "Light of 589 nm lies above the direct gap, so the index there is the real part of a complex one, which we haven't tested and which can change fast with the wavelength. The mean index rises by 0.2690 from 656 to 486 nm, for an Abbe number of 5.7, which doesn't count, since the crystal absorbs at or near those wavelengths.", "Sunlight (AM1.5G) offers 31.9 mA/cm² above the band gap of 1.42 eV, of which a film 500 nm thick on a mirror, with no reflection at its front, absorbs 11.5 by direct transitions. With only the radiative loss of a perfect absorber with that gap, a film's efficiency would be 11.6%. With so indirect a gap a real film also absorbs with a phonon's help, as silicon does, and could be far more efficient. That is as uncertain as the absorption near the edge.", "The shift exceeds the gap that it corrects, so the strength of the absorption near the edge is uncertain. Where that absorption is strong, the index is uncertain too, even at long wavelengths. In a magnet one shift for all transitions is crude, and those within an ion's own shell, which colour many such crystals, are missing.", "HSE06 can hold up moments and open a false gap in a compound of a 4d or 5d metal that is really a metal, as many ruthenates and molybdates are.", "The remaining notes are on the crystal's structure and ground state.", "Without a U, the gap in r²SCAN of a compound with moments on an open d shell can be several times too narrow.", "The ground state leaves out spin–orbit coupling, which is strong on Ru, and can change or remove the moments, and with them the order and any gap."]}, "run_times": {"this_property": ["HSE06 single point with band energies (12 atoms, 45 k-points, bands at 7 k-points, spin-polarised): 61 s on 16 vCPUs (Intel Xeon).", "r²SCAN single point with independent-particle optics, 2 runs (12 atoms, 637 k-points, spin-polarised): 3.0 min (1 k-point for the optics, 25 empty bands) and 14 min (46 empty bands, k·p interpolation between the k-points) on 16 vCPUs (Intel Xeon).", "Together these used 4.7 vCPU-hours."]}}